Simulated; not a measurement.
{"material": "amorphous Sb₄₃Ge₂₂Te₃₅", "family": "selector and phase-change alloys", "design": {"base": "Sb", "second": "Ge", "second_percent": 22, "third": "Te", "third_percent": 35, "fourth": null, "fourth_percent": 0}, "nominal_atomic_percent": {"Ge": 22.0, "Sb": 43.0, "Te": 35.0}, "method": "A learned potential (a NEP) cooled 6 melts of about 100 atoms (starting temperature 1200 K) at 0.7 to 2.1 K/ps, under 0.3 GPa, and another, PET-MAD, annealed them. r²SCAN+rVV10 then relaxed each glass's atoms and volume at 0 K. The melts were cooled under a load, which was chosen to bring six trial glasses near their measured densities. So fast a quench leaves more disorder than a real glass has, and the composition may really crystallise or unmix. The cells were relaxed in r²SCAN+rVV10 at one k-point, without spin, first by VASP and then more tightly by our DFT code, which moved a cell's atoms by up to 0.80 Å. The density, the neighbours, the spectrum and HSE06's levels are our DFT code's, of the cells as it left them. The moduli, the formation energy and any dielectric constant are VASP's, of the cells as VASP had left them. A cell counts as relaxed if no force is over 0.15 eV/Å. A learned potential proposes how the ions follow a strain or a field, and directions in which it slides are pinned. That can leave one cell's modulus a fifth too high. The moduli are Voigt's averages, an upper bound. Neighbours are counted within 0.4 Å of the sum of their covalent radii but not across four-membered rings, and their means are over the atoms. The mean bond length averages each kind of bond's median. The formation energy is from the elements' crystals and molecules, whose runs had their own cutoff and k-meshes, with no correction. The electrons' responses are plain r²SCAN's. The spectrum is our DFT code's, of independent electrons on a 2×2×2 mesh, with the empty bands raised by HSE06's shift. Tauc's line is fitted where α is 100,000 to 400,000 per cm. The index is at 1550 nm, from that spectrum alone. The index leaves out the defects' absorption, below the Tauc gap or under 0.25 eV in r²SCAN. A nearly gapless cell's index can be a fifth from the others'. In plain r²SCAN the mean gap of the cells is 0.41 eV at Γ, but 0.15 eV on the spectrum's mesh, so a gap at Γ can overstate a cell's band gap.", "check_against_measurements": {"summary": "Against measurements on chalcogenide films and glasses, this method's mean error, and its root-mean-square error in a change, were: density 3% low and 4% (32 cases, and 1 with no value); Young's modulus 14% low and 20% (32 cases); index 7% high and 11% (18 cases); dielectric constant κ 4% high and 24% (8 cases, and 2 with no value); Tauc gap 22% low and 29% (27 cases). Over amorphous materials of all sorts, they were 1% high and 2% for 50 bond lengths, and 1% high and 13% for 53 coordination numbers. Between like materials the Tauc gap did no better than predicting no change. There were too few cases to judge dielectric constant κ. No formation energy or thermal conductivity was compared. The check didn't have our DFT code's relaxation, spectra and levels, so the errors with those are untested.", "properties": {"density": {"bar": "met", "least_change_taken_as_resolved": "10%"}, "Young's modulus": {"bar": "missed, with an error in a change of 20%, against a bar of 13% and 44% for predicting no change", "least_change_taken_as_resolved": "22%"}, "refractive index": {"bar": "missed, with an error in a change of 11%, against a bar of 3.5% and 22% for predicting no change", "least_change_taken_as_resolved": "13%"}, "mean bond length": {"bar": "missed, with an error in a change of 2.7% among films, against a bar of 2% and 22% for predicting no change", "least_change_taken_as_resolved": "4%"}, "mean coordination number": {"bar": "missed, with an error in a change of 13% (15% among films), against a bar of 10% and 69% for predicting no change", "least_change_taken_as_resolved": "17%"}}, "failed": {"Tauc gap, between like materials": "an error in a change of 29%, against a bar of 9% and 24% for predicting no change"}}, "density_g_per_cm3": {"mean": 5.832, "standard_error": 0.042, "cells": 6}, "youngs_modulus_gpa": null, "refractive_index": {"mean": 5.427, "standard_error": 0.133, "cells": 6}, "tauc_gap_ev": {"mean": 0.288, "standard_error": 0.078, "cells": 6}, "mean_coordination": {"mean": 3.03, "standard_error": 0.024, "cells": 6}, "mean_bond_length_angstrom": {"mean": 2.787, "standard_error": 0.006, "cells": 6}, "formation_energy_ev_per_atom": {"mean": 0.082, "standard_error": 0.003, "cells": 6}, "reuss_lower_bound_on_youngs_modulus_gpa": null, "neighbours": {"Ge": {"Ge": {"number": 0.97, "median_distance_angstrom": 2.495}, "Sb": {"number": 1.303, "median_distance_angstrom": 2.705}, "Te": {"number": 1.508, "median_distance_angstrom": 2.68}}, "Sb": {"Ge": {"number": 0.667, "median_distance_angstrom": 2.705}, "Sb": {"number": 1.519, "median_distance_angstrom": 2.919}, "Te": {"number": 1.058, "median_distance_angstrom": 2.884}}, "Te": {"Ge": {"number": 0.948, "median_distance_angstrom": 2.68}, "Sb": {"number": 1.3, "median_distance_angstrom": 2.884}, "Te": {"number": 0.048, "median_distance_angstrom": 3.062}}}, "spectrum": {"note": "Near and below the gap it includes the defect states that so fast a quench leaves. There one cell's transition can dominate, and so coarse a mesh can exaggerate it. Points that those lowest transitions dominate are left out.", "photon_energy_ev": [0.8, 1.3, 1.8, 2.3, 2.8, 3.3], "epsilon_2": [14.861, 19.662, 22.387, 22.549, 21.238, 18.171]}, "each_cells_hse06_gap_between_levels_at_gamma_ev": [0.815, 0.623, 0.449, 0.636, 0.459, 0.524], "hse06_shift_of_the_spectrum_ev": 0.215, "each_cells_refractive_index": [5.131, 5.539, 5.235, 5.57, 5.946, 5.179], "notes_on_the_results": {"why_null": "Values of youngs_modulus_gpa and reuss_lower_bound_on_youngs_modulus_gpa that aren't known to be sound are left out.", "remarks": ["2 of the 6 melts showed Bragg peaks at first, and ended amorphous only when cooled again, faster.", "Cell 1 gave no response to a field. As VASP had left it, its gap in r²SCAN is under 0.25 eV, which is too narrow for a finite field.", "Cell 1 gave no elastic constants. The learned potential, which proposes the ions' moves, kept sliding into other minima.", "Cell 2 gave no response to a field. The electrons didn't reach self-consistency.", "Cell 3 gave no response to a field. As VASP had left it, its gap in r²SCAN is under 0.25 eV, which is too narrow for a finite field.", "Cell 4 gave no response to a field. As VASP had left it, its Born charges missed their sum rule by over 0.1 e an atom, as a stalled run's can, and it is left out.", "HSE06's highest filled and lowest empty levels at Γ may be a defect's.", "HSE06's shift is how much further apart it puts the six levels on each side of the gap, on average, than r²SCAN does.", "Tauc's line is fitted to the cells' mean r²SCAN spectrum of independent electrons, raised by HSE06's shift, where α is 100,000 to 400,000 cm⁻¹.", "The cells that have a spectrum have a mean density of 5.832 g/cm³.", "These cells' mean spectrum absorbs at the index's wavelength (α is about 100,000 cm⁻¹), so that figure is the real part."]}, "run_times": ["melt and quench on a learned NEP in LAMMPS, and an anneal on PET-MAD-S 1.6, 6 runs (98 to 102 atoms): 697 to 1,164 s each on 4 vCPUs (AMD EPYC, Intel Xeon).", "r²SCAN+rVV10 relaxation in our DFT code, 6 runs (98 to 102 atoms): 64 to 154 s each on 8 vCPUs (AMD EPYC).", "r²SCAN optical spectrum and HSE06 levels in our DFT code, 6 runs (98 to 102 atoms): 111 to 191 s each on 16 vCPUs (AMD EPYC, Intel Xeon)."]}